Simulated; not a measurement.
{"formula": "CsSc(SeO3)2", "space_group": "Pnma", "property": "relaxed structure and ground state", "method": {"name": "HSEsol", "program": "dft", "in_general": "The crystal is relaxed with density functional theory in a plane-wave PAW code, using HSEsol, a hybrid of PBEsol with a quarter of exact exchange at short range, with spin. DFT starts from a learned potential's guess (PET-MAD or PET-OMat) where that lies near the starting structure, and from the starting structure too where the guess goes far. A few collinear magnetic orders are tried wherever a moment survives, and the relaxation keeps the starting symmetry unless such an order lowers it. All this is at 0 K, for perfectly ordered crystals, without zero-point energy, spin–orbit coupling, a Hubbard U or long-range dispersion forces. Here r²SCAN relaxes each crystal first and searches its magnetic orders. HSEsol then relaxes it again on a coarser k-mesh, and its energy is corrected to the usual mesh by the change that r²SCAN shows between the two. In HSE06, where we tested it, that leaves an error of about 2 meV per atom in an insulator, and up to 20 in a metal. Where both functionals give a crystal no moments and a gap of over 0.15 eV, and r²SCAN shows that the coarser mesh displaces its structure, that is corrected in the same way.", "caveats": ["HSEsol keeps HSE06's screening length, which HSE06's authors chose partly by its agreement with 13 solids' measured band gaps, and this crystal may have been among them."]}, "structure": {"cell": {"a": 17.573, "b": 5.579, "c": 6.961}, "sites": [["Cs", "4c", 0.1031, 0.25, 0.1291], ["Sc", "4c", 0.3701, 0.25, 0.1415], ["Se", "4c", 0.0322, 0.25, 0.6069], ["Se", "4c", 0.2495, 0.25, 0.5769], ["O", "4c", 0.3131, 0.25, 0.3972], ["O", "4c", 0.4364, 0.25, 0.884], ["O", "8d", 0.0536, 0.0144, 0.7488], ["O", "8d", 0.1941, 0.0176, 0.5144]], "relaxed_in": "HSEsol", "starting_structure": "a measured one from the Crystallography Open Database", "before_relaxation": {"space_group": "Pnma", "cell": {"a": 17.48, "b": 5.604, "c": 6.992}, "sites": [["Cs", "4c", 0.1062, 0.25, 0.1306], ["Sc", "4c", 0.3698, 0.25, 0.1471], ["Se", "4c", 0.0311, 0.25, 0.6101], ["Se", "4c", 0.2518, 0.25, 0.5848], ["O", "4c", 0.3151, 0.25, 0.407], ["O", "4c", 0.4344, 0.25, 0.8851], ["O", "8d", 0.0524, 0.0128, 0.7529], ["O", "8d", 0.1965, 0.0184, 0.5241]]}}, "values": {"volume_Å3_per_atom": 17.06, "density_g_per_cm3": 4.2, "formation_energy_eV_per_atom": -1.865, "band_gap_eV": 5.85, "least_direct_gap_eV": 5.89, "magnetic_order": "none"}, "measured": ["Measured at 298 K: a = 17.480 Å, b = 5.604 Å and c = 6.992 Å (Song and Ok, Inorganic Chemistry, 2015; COD 4342921). The relaxed volume is 0.4% smaller. In the measured cell, the relaxed fractional coordinates put every atom within 0.08 Å of its measured place."], "notes_on_the_results": {"notes": ["Relaxed CsSc(SeO₃)₂: space group Pnma, 40 atoms in the primitive cell, 17.06 Å³ per atom, 4.20 g/cm³", "Neighbours: Cs has 12 O at 3.08 to 3.95 Å and 4 Se (1 at 3.55, 2 at 3.82 and 1 at 3.84 Å) [3 more Se at 4.04 to 4.10 Å]. Sc has 6 O at 2.04 to 2.14 Å [ScO₆ octahedron, angles 86 to 96°]. Se1 has 3 O at 1.69 Å and 1 Cs at 3.55 Å. Se2 has 3 O at 1.68 Å and 2 Cs at 3.82 Å. O1 and O2 have 1 Se at 1.68 to 1.69 Å, 1 Sc at 2.04 to 2.14 Å (Se–O–Sc 121 to 168°) and 2 Cs at 3.38 to 3.54 Å. O3 has 1 Se at 1.69 Å, 1 Sc at 2.13 Å (Se–O–Sc 118°) and 2 Cs at 3.08 and 3.24 Å. O4 has 1 Se at 1.68 Å, 1 Sc at 2.07 Å (Se–O–Sc 140°) and 2 Cs at 3.38 and 3.95 Å.", "Formation energy: −1.865 eV per atom, from bcc Cs (space group Im-3m), hcp Sc (space group P6_3/mmc, ferromagnetic in the lowest state that our search found in HSEsol, unlike the real metal), trigonal Se (space group P3_121) and O₂ molecules.", "Magnetism: no moments.", "r²SCAN had relaxed the crystal to 17.41 Å³ per atom.", "Band gap (HSEsol): 5.85 eV, indirect, from a point near k = (0, 0.22, 0.28) to the zone-boundary point k = (0, 0.5, 0.5). The least direct gap is 5.89 eV, at the zone-boundary point k = (0, 0.5, 0.5). On this structure r²SCAN's gap is 4.83 eV, and its least direct gap is 4.87 eV. Here k is in the reciprocal axes of the conventional cell."]}, "run_times": {"this_calculation": ["The learned potential PET-MAD, first guess at the structure, which DFT may not use (40 atoms): 14 s on 4 vCPUs (AMD EPYC).", "r²SCAN single point, 3 runs (40 atoms): from 13 s (72 k-points) to 18 s (16 k-points, spin-polarised) on 16 vCPUs, summing to 47 s.", "r²SCAN single point (40 atoms, 9 k-points): 20 s on 4 vCPUs (Intel Xeon).", "r²SCAN relaxation (40 atoms, 16 k-points, 5 steps): 15 s on 16 vCPUs (AMD EPYC).", "HSEsol relaxation (40 atoms, 9 k-points, 8 steps): 11 min on 16 vCPUs (AMD EPYC).", "r²SCAN single point with band energies, 3 runs (40 atoms, 16 k-points): from 16 s (bands at 33 k-points) to 32 s (bands at 16 k-points) on 16 vCPUs, summing to 65 s.", "HSEsol single point with band energies (40 atoms, 12 k-points, bands at 4 k-points): 2.8 min on 32 vCPUs (AMD EPYC).", "Together these used 5.1 vCPU-hours."]}}